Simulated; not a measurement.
{"formula": "AgInTeSe", "space_group": "Cc", "property": "point defect", "of": {"defect": "Mg on In's site"}, "method": {"name": "r²SCAN+rVV10 supercell at one k-point, searched from several starting structures in PBEsol, corrected for its size, and set against HSE06's band edges", "program": "VASP 6.6.1, with our DFT code for the band edges and the permittivity, and pydefect 0.10.1 for the correction", "known_error": "Twenty-four acceptors' levels were 0.26 eV from measured ones on average, and mostly too deep; formation energies were 0.5 eV off for Schottky and Frenkel pairs, nearly all in halides, and a like calculation of neutral oxygen vacancies was 0.8 eV off."}, "notes": ["Charges from +1 to −1 were calculated, in a supercell of 48 atoms whose images lie 11.7 Å apart. There, at one mean-value k-point, away from Γ, VASP relaxed eight defect structures with PBEsol, and then, with r²SCAN+rVV10, the best at each charge that the defect held. A relaxation stops, often at its first step in the second functional, once it is predicted to gain under 4 meV more in the first or 8 meV in the second, and that gain is counted. One that runs out of steps may have up to 50 meV left. The size correction (after Kumagai and Oba) uses a static permittivity of 10.3 to 11.2 by axis, from our DFT code's perturbation theory with r²SCAN. That functional gives this crystal a direct gap of only 0.48 eV, so the permittivity is a rough one, from a coarse k-mesh that avoids the points of high symmetry.", "Only the nearest neighbours are listed, so longer bonds may be left out.", "The remaining notes are on the crystal's structure and ground state.", "r²SCAN+rVV10 puts Cu's and Ag's filled d levels too high, so such a compound's gap is typically 0.6 to 1.1 eV too narrow, and can close.", "With spin–orbit coupling a gap in r²SCAN+rVV10 is usually too narrow, so it needn't be nearer the real one than the gap without."], "structure": {"cell": {"a": 8.888, "b": 8.899, "c": 7.527, "beta": 125.23}, "sites": [["Ag", "4a", 0, 0.1396, 0], ["In", "4a", 0.0198, 0.383, 0.4984], ["Te", "4a", 0.135, 0.1214, 0.7482], ["Se", "4a", 0.1362, 0.3796, 0.2495]], "relaxed_in": "r²SCAN+rVV10", "starting_structure": "a calculated one from the Open Quantum Materials Database"}, "values": {"host_band_gap_eV": 0.92, "stable_charges": [0, -1], "transition_levels": [{"charges": "0/-1", "above_valence_band_eV": 0.04, "below_conduction_band_eV": 0.88, "kind": "shallow acceptor"}], "formation_energy_with_fermi_level_at_valence_band_top_eV": {"0": 1.21, "-1": 1.26}, "formation_energy_with_fermi_level_in_mid_gap_eV": 0.8, "growth_for_these_energies": {"favours_the_defect": "most", "chemical_potentials_from_elements_at_0_K_eV": {"Mg": -2.65, "In": -1.18}, "in_equilibrium_with": ["the phases into which the crystal would decompose, in its place", "elemental Te", "solid Ag₂Te from the Materials Project", "solid AgIn₃Se₅ (structure by analogy)", "solid AgInTe₂ from the Materials Project", "solid MgIn₂Se₄ from the Materials Project"]}}, "ground_state": {"method": "r²SCAN+rVV10", "program": "our DFT code", "energy_above_hull_meV_per_atom": 7, "magnetic_order": "none"}, "notes_on_the_results": {"notes": ["Aligned by the mean electrostatic potential, HSE06's valence-band top lies 0.29 eV below r²SCAN+rVV10's, and its conduction-band bottom 0.20 eV above r²SCAN+rVV10's, whose gap is 0.43 eV with the supercell's settings. These values leave out spin–orbit coupling, which narrows the ground state's gap by 0.10 eV. Unless it is said below, a deep level stays put while those edges move, so its depth changes by that edge's shift.", "The level (0/−1) is shallow: no deeper state of its hole was found by a search that began in PBEsol, and a hydrogen-like model with a calculated band mass of 0.37 free-electron masses binds it by roughly 0.045 eV.", "At a charge of −1, it has 2 Se at 2.55 Å and 2 Te at 2.77 Å, where In had 2 Se at 2.61 Å and 2 Te at 2.79 Å.", "These energies put the crystal 7 meV per atom above its competing phases of other formulas, which is within the functional's error, so it is taken as level with them, which narrows the chemical potentials' range or fixes them."]}, "run_times": {"this_property": ["Our DFT code, r²SCAN single point, 2 runs (8 atoms): 12 s (36 k-points) and 30 s (180 k-points) on 4 vCPUs (AMD EPYC).", "Our DFT code, r²SCAN single point with band energies (8 atoms, 100 k-points, bands at 146 k-points): 18 s on 16 vCPUs (AMD EPYC).", "Our DFT code, r²SCAN single point with band energies (8 atoms, 100 k-points, bands at 5 k-points): 19 s on 4 vCPUs (AMD EPYC).", "Our DFT code, HSE06 single point with band energies (8 atoms, 75 k-points, bands at 1 k-point): 2.7 min on 16 vCPUs (AMD EPYC).", "Our DFT code, HSE06 single point (8 atoms, 75 k-points): 2.3 min on 16 vCPUs (AMD EPYC).", "Our DFT code, r²SCAN single point with band energies (8 atoms, 75 k-points, bands at 4 k-points): 14 s on 4 vCPUs (AMD EPYC).", "Our DFT code, r²SCAN DFPT permittivity and Born charges with their ground state (8 atoms, 32 k-points): 2.3 min on 16 vCPUs (AMD EPYC).", "Our DFT code, r²SCAN DFPT Γ-point phonons with their ground state (8 atoms, 32 k-points): 12 min on 16 vCPUs (AMD EPYC).", "pydefect, finite-size charge corrections, 7 runs: 2 to 3 s each on 4 vCPUs (AMD EPYC), summing to 16 s.", "Its runs, timed or not, include those on the perfect crystal, and any on an element, but not those behind its hull of competing phases."]}}